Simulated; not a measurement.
{"about": "The threshold displacement energy is the least kinetic energy that one atom of a crystal has to be given for a defect to be left behind. It decides which ions and electrons damage the crystal in plasma etching, ion implantation and electron microscopy, and it depends strongly on the direction of the kick.", "case": "Si, bonded to 3 N and 1 O, in Si2N2O (sinoite structure), kicked in one direction (random direction 1, along [−0.32 1 −0.84], 36° from pointing at a bonded neighbour)", "series": ["Displacing Si, bonded to 3 N and 1 O, in Si2N2O (sinoite structure), as the kick's direction (indexed in axes of about 8.9, 5.5 and 4.8 Å) changes", "Displacing an atom A, bonded to 3 X and 1 Z, in crystals A2X2Z of the sinoite structure, with the kick's direction fixed (random direction 1, along [−0.32 1 −0.84], 36° from pointing at a bonded neighbour), as the crystal changes"], "method": "Born–Oppenheimer molecular dynamics in r²SCAN, in VASP (plane waves to 400 eV, the PAW files Si_GW, N_GW_new, O_GW_new, the Γ point alone, no spin, and Gaussian smearing of 0.1 eV), in a cell of 200 atoms at the lattice constants of r²SCAN. One atom of the relaxed crystal is given the kick, and our own velocity Verlet integrator moves the atoms on VASP's forces. Friction on the half of the atoms that lie farthest from the kick stands in for the rest of the crystal. A trajectory ends once every atom is back on a site of its own element, though not necessarily its first one, or once the damage has stopped changing. What is left is then relaxed, and counts as damage if an atom is still out of place and the cell lies over 0.5 eV above the perfect one. The kick is raised in strides of 20%, or more while no atom gets far, and the first stride that leaves damage is halved. Where an atom first went over 1.8 bonds and came back, at under two thirds of the threshold, the kicks 9.5% on either side are tried too.", "limits": "The nuclei are classical and start at rest, with no thermal or zero-point motion, which would blur the threshold. The electrons stay in their lowest state without spin, so excited states and doping play no part. The cell as a whole is neutral, though a vacancy and an interstitial in it can take opposite charges. Damage counts as lasting if it's still there at the end, however small the barrier to its healing, so much of it may not survive at room temperature. A stronger kick doesn't always leave more damage, and a narrow window of damage can be missed between the kicks that were tried, or below them.", "tests_of_the_method": "The cell's size, the friction and the rules for ending a trajectory were tested without DFT, on 180 thresholds in eight classical models of Si, diamond, SiC, GaN, CdTe, quartz and MgO, against longer runs in cells of about 4,000 atoms with no friction, and with the damage relaxed in both. Of the thresholds for any damage, 60% were the same and 86% within 20%, but 8% differed by over a factor of 1.5, and those for a vacancy and an interstitial did about as well. In the same models a search in steps of 9.5% found a lower window of damage in a tenth of the cases, a median 30% lower. The PAW files' errors at short range are from two free atoms' energy in r²SCAN, in VASP at 400 eV, less that with all electrons, in PySCF. Of 24 relaxed vacancy–interstitial pairs that were drawn at random (in Al2O3, AlN, GaAs, Ge, MgO, Si3N4, SiC, SiGe, SiO2), and run for 0.5 ps at about 250 K, 24 lasted. ", "lab_check": "In oxides this method missed its check against measurements. It sets r²SCAN's least threshold for a vacancy and an interstitial, over 10 to 16 directions, against one study's least threshold for each atom, as measured by irradiation with electrons: Al in Al2O3, 16.4 against 18 eV (−9%, Radiation Effects 74, 181 (1983)); O in Al2O3, 21.6 against 76 eV (−72%, Radiation Effects 74, 181 (1983)); O in MgO, 19.7 against 49 eV (−60%, J. Chem. Phys. 90, 807 (1989)). Other measurements for O in Al2O3 run from 40 to 90 eV. The median error is 60%, against a pass mark of 25%. Of the 3 pairs whose measured values differ by a factor of 1.5 or more, 3 are in the right order, against a mark of 80%, and the error in their log ratios is 81% of those ratios' size, against a mark of 50%. That is 3 of the 6 atoms that were planned, and the rest were left out for their cost and their little use in chips. Our damage may be among any element and has to last only a picosecond or less, whereas a measurement is put down to one element, and sees only defects that last far longer. The cause of the miss isn't known. These lowest pairs were each run for 0.5 ps at about 280 K and at 890 K. That of O in Al2O3 healed in one of its two runs, but the next lowest, at 23.7 eV, lasted, as did the other two.", "crystal_in_r²SCAN": {"name": "Si2N2O (sinoite structure)", "axes_in_which_directions_are_indexed_Å": {"a": [8.882, 0.0, 0.0], "b": [0.0, 5.493, 0.0], "c": [0.0, 0.0, 4.853]}, "volume_per_atom_Å³": 11.84, "masses_Da": {"Si": 28.08, "N": 14.01, "O": 16.0}, "shortest_distance_between_the_supercell's_images_Å": 14.3, "the_struck_atom's_bonds_Å": {"O": [1.63], "N": [1.72, 1.72, 1.73]}, "the_struck_atom's_Bader_charge": 3.12, "mean_Bader_charges": {"Si": 3.12, "N": -2.3, "O": -1.63}}, "direction": {"name": "random direction 1, along [−0.32 1 −0.84], 36° from pointing at a bonded neighbour", "unit_vector": [-0.383, 0.741, -0.552], "atoms_near_its_line": [{"element": "O", "ahead_Å": 0.49, "aside_Å": 1.55}, {"element": "N", "ahead_Å": 1.4, "aside_Å": 1.02}, {"element": "Si", "ahead_Å": 2.57, "aside_Å": 1.43}, {"element": "O", "ahead_Å": 3.57, "aside_Å": 0.98}]}, "threshold_displacement_energy_in_r²SCAN": {"for_any_lasting_damage": {"eV": 59.0, "between_eV": [56.3, 61.6]}, "for_a_vacancy_and_an_interstitial": {"eV": 93.0, "between_eV": [88.7, 97.2]}, "about": "Each is the middle of the two kicks that it lies between. The second needs an empty site: one that is left over when as many sites as possible are each given an atom of their own, within 0.8 of their shortest bond, or 0.65 for an atom of another element that has a nearer site. In this open network, an atom with up to four neighbours also fills its first site while it keeps half of them, and has no bond to its own element. And a left-over site with up to four neighbours counts as empty only if the changes in all the atoms' coordination numbers, taken without sign and with 2 more for each bond between anions, add up to more than its own number of neighbours. Otherwise the network is taken to have only switched bonds. The second is usually sought up to three times the first, or 153 eV. The first also counts switched bonds and swapped atoms, if they cost over 0.5 eV. Either counts damage among any of the crystal's elements, and not only the struck one."}, "kicks_tried_in_r²SCAN": [{"kick_eV": 11.9, "outcome": "no damage: the crystal healed", "farthest_move_of_the_struck_atom_Å": 0.97, "most_kinetic_energy_of_another_atom_eV": 2.4, "fs": 65, "steps": 29, "drift_in_energy_as_percent_of_the_kick": 1.5}, {"kick_eV": 17.2, "outcome": "no damage: the crystal healed", "farthest_move_of_the_struck_atom_Å": 1.48, "most_kinetic_energy_of_another_atom_eV": 3.4, "fs": 93, "steps": 46, "drift_in_energy_as_percent_of_the_kick": 1.1}, {"kick_eV": 20.6, "outcome": "no damage: the crystal healed", "farthest_move_of_the_struck_atom_Å": 2.48, "most_kinetic_energy_of_another_atom_eV": 4.0, "fs": 208, "steps": 87, "drift_in_energy_as_percent_of_the_kick": 0.8}, {"kick_eV": 24.8, "outcome": "no damage: the crystal healed", "farthest_move_of_the_struck_atom_Å": 2.72, "most_kinetic_energy_of_another_atom_eV": 4.7, "fs": 186, "steps": 85, "drift_in_energy_as_percent_of_the_kick": 0.6}, {"kick_eV": 27.1, "outcome": "no damage: the crystal healed", "farthest_move_of_the_struck_atom_Å": 2.84, "most_kinetic_energy_of_another_atom_eV": 5.0, "fs": 191, "steps": 90, "drift_in_energy_as_percent_of_the_kick": -0.1}, {"kick_eV": 29.7, "outcome": "no damage: the crystal healed", "farthest_move_of_the_struck_atom_Å": 2.98, "most_kinetic_energy_of_another_atom_eV": 5.4, "fs": 206, "steps": 102, "drift_in_energy_as_percent_of_the_kick": 0.9}, {"kick_eV": 32.6, "outcome": "no damage: the crystal healed", "farthest_move_of_the_struck_atom_Å": 3.1, "most_kinetic_energy_of_another_atom_eV": 5.8, "fs": 206, "steps": 103, "drift_in_energy_as_percent_of_the_kick": 0.1}, {"kick_eV": 35.7, "outcome": "no damage: the crystal healed", "farthest_move_of_the_struck_atom_Å": 3.18, "most_kinetic_energy_of_another_atom_eV": 6.2, "fs": 208, "steps": 102, "drift_in_energy_as_percent_of_the_kick": 0.3}, {"kick_eV": 42.8, "outcome": "no damage: the crystal healed", "farthest_move_of_the_struck_atom_Å": 3.42, "most_kinetic_energy_of_another_atom_eV": 7.0, "fs": 253, "steps": 129, "drift_in_energy_as_percent_of_the_kick": -0.2}, {"kick_eV": 51.4, "outcome": "no damage: the crystal healed", "farthest_move_of_the_struck_atom_Å": 3.62, "most_kinetic_energy_of_another_atom_eV": 7.8, "fs": 277, "steps": 146, "drift_in_energy_as_percent_of_the_kick": 0.2}, {"kick_eV": 56.3, "outcome": "no damage: the crystal healed", "farthest_move_of_the_struck_atom_Å": 4.38, "most_kinetic_energy_of_another_atom_eV": 8.2, "fs": 340, "steps": 171, "drift_in_energy_as_percent_of_the_kick": -0.1}, {"kick_eV": 61.6, "outcome": "damage with no empty site (atoms between sites or sharing one: 1 N and 1 Si)", "farthest_move_of_the_struck_atom_Å": 5.11, "most_kinetic_energy_of_another_atom_eV": 8.6, "stored_energy_eV": 6.62, "fs": 904, "steps": 326, "drift_in_energy_as_percent_of_the_kick": -0.8}, {"kick_eV": 74.0, "outcome": "no damage: the crystal healed, after 2 Si atoms had changed places", "farthest_move_of_the_struck_atom_Å": 5.48, "most_kinetic_energy_of_another_atom_eV": 9.4, "fs": 322, "steps": 193, "drift_in_energy_as_percent_of_the_kick": 0.0}, {"kick_eV": 88.7, "outcome": "no damage: the crystal healed, after 2 Si atoms had changed places", "farthest_move_of_the_struck_atom_Å": 6.25, "most_kinetic_energy_of_another_atom_eV": 10.7, "fs": 358, "steps": 220, "drift_in_energy_as_percent_of_the_kick": -0.2}, {"kick_eV": 97.2, "outcome": "damage (empty sites: 1 N; atoms between sites or sharing one: 1 O; atoms on another element's site: 1 N)", "farthest_move_of_the_struck_atom_Å": 6.6, "most_kinetic_energy_of_another_atom_eV": 11.3, "stored_energy_eV": 9.87, "fs": 558, "steps": 290, "drift_in_energy_as_percent_of_the_kick": 0.0}, {"kick_eV": 106.0, "outcome": "damage (empty sites: 1 N; atoms between sites or sharing one: 1 N and 1 Si)", "farthest_move_of_the_struck_atom_Å": 6.86, "most_kinetic_energy_of_another_atom_eV": 10.7, "stored_energy_eV": 6.62, "fs": 550, "steps": 279, "drift_in_energy_as_percent_of_the_kick": -0.2}], "course_of_the_weakest_damaging_kick_in_r²SCAN": {"kick_eV": 61.6, "columns": ["fs", "the struck atom's distance from its site, Å", "its kinetic energy, eV", "the cell's potential energy, eV"], "rows": [[3.29, 0.66, 51.74, 9.23], [4.99, 0.96, 42.93, 14.51], [7.5, 1.37, 37.59, 14.51], [10.95, 1.89, 33.57, 19.41], [16.13, 2.62, 26.2, 24.96], [25.22, 3.48, 10.69, 32.72], [36.97, 4.15, 7.47, 38.74], [54.35, 4.71, 1.71, 44.81], [81.57, 4.7, 0.65, 42.65], [122.37, 4.48, 1.27, 34.31], [183.96, 5.04, 0.59, 32.47], [275.04, 4.31, 0.32, 26.18], [413.66, 4.44, 0.2, 21.71], [619.76, 3.62, 0.3, 15.85]], "highest_potential_energy": {"eV": 45.64, "as_percent_of_the_kick": 74, "fs": 73.6, "the_struck_atom's_distance_from_its_site_Å": 4.71}, "most_kinetic_energy_of_another_atom": {"element": "N", "eV": 8.63, "fs": 7.5}, "closest_approaches_Å": {"N–N": 1.32, "N–O": 2.04, "N–Si": 1.24, "O–O": 2.25, "O–Si": 1.38, "Si–Si": 1.74}, "error_of_the_PAW_files_for_two_free_atoms_that_close_as_percent_of_the_kick": {"N–N": 0.1, "N–Si": 0.0, "O–Si": 0.1, "Si–Si": 0.0}}, "what_it_leaves_in_r²SCAN": {"kick_eV": 61.6, "the_struck_atom_ends": "on another site of its own element, 2.9 Å from its start", "empty_sites": [], "atoms_out_of_place": 2, "those_atoms": [{"atom": "another Si (number 123)", "moved_Å": 2.33, "nearest_site": "Si", "from_that_site_Å": 0.68, "shares_that_site_with_number": 127, "neighbours_Å": [["O", 1.62], ["N", 1.65], ["N", 1.72], ["Si", 2.31], ["Si", 2.75]]}, {"atom": "another N (number 127)", "moved_Å": 1.38, "nearest_site": "Si", "from_that_site_Å": 1.33, "shares_that_site_with_number": 123, "neighbours_Å": [["N", 1.47], ["Si", 1.65], ["Si", 1.75]]}], "atoms_that_took_a_like_atom's_site": 1, "stored_energy_eV": 6.62, "stored_as_percent_of_the_kick": 11}, "what_the_weakest_kick_that_empties_a_site_leaves_in_r²SCAN": {"kick_eV": 97.2, "the_struck_atom_ends": "on another site of its own element, 2.9 Å from its start", "empty_sites": [{"element": "N", "from_the_struck_atom's_site_Å": 5.94}], "atoms_out_of_place": 2, "those_atoms": [{"atom": "another N (number 47)", "moved_Å": 3.29, "nearest_site": "O", "from_that_site_Å": 0.38, "from_the_nearest_empty_site_or_its_periodic_image_Å": 3.29, "neighbours_Å": [["O", 1.55], ["Si", 1.68], ["Si", 1.68]]}, {"atom": "another O (number 199)", "moved_Å": 1.29, "nearest_site": "O", "from_that_site_Å": 1.29, "from_the_nearest_empty_site_or_its_periodic_image_Å": 4.14, "neighbours_Å": [["N", 1.55], ["Si", 1.79]]}], "atoms_that_took_a_like_atom's_site": 2, "stored_energy_eV": 9.87, "stored_as_percent_of_the_kick": 10}, "energies_by_method": {"about": "Single points in VASP, without spin, on the r²SCAN structures from the kick of 61.6 eV, each less the perfect cell's energy in the same method. They show how far the methods agree on the energies behind the threshold, and aren't thresholds themselves.", "potential_energy_of_its_highest_frame": {"r²SCAN": {"eV": 45.64}, "PBEsol": {"eV": 42.38, "percent_over_r²SCAN": -7.1}, "RPBE": {"eV": 42.37, "percent_over_r²SCAN": -7.2}, "HSE06": {"eV": 47.01, "percent_over_r²SCAN": 3.0}, "with_other_settings": {"r²SCAN on four k-points": {"eV": 45.64, "percent_over_r²SCAN": 0.0}}, "the_methods_agree_on_its_sign": true}, "energy_stored_in_the_relaxed_damage": {"r²SCAN": {"eV": 6.62}, "PBEsol": {"eV": 6.09, "percent_over_r²SCAN": -8.0}, "RPBE": {"eV": 6.17, "percent_over_r²SCAN": -6.8}, "HSE06": {"eV": 6.48, "percent_over_r²SCAN": -2.0}, "with_other_settings": {"r²SCAN on four k-points": {"eV": 6.62, "percent_over_r²SCAN": 0.0}}, "the_methods_agree_on_its_sign": true}, "spin": "In r²SCAN, a start from parallel moments on the atoms around the damage finds no lower state with spin."}, "projectiles_from_r²SCAN's_threshold_for_any_damage": {"about": "The least energy with which each could hand a free atom of this element 59.0 eV, in one head-on collision. These aren't a real ion's thresholds: it loses energy on its way in and pushes on several atoms at once, but in a compound can hand on more by way of another element's atom.", "ions_eV": {"H": 441.0, "He": 135.0, "B": 73.5, "F": 61.3, "Ar": 60.9, "As": 74.4, "Xe": 102.0}, "electron_keV": 505.0}, "doubts": ["Some of these results are doubtful; see the notes after them."], "structures": {"about": "Lengths are in Å, positions are Cartesian, and atoms are counted from 0.", "primitive_cell": {"symbols": ["Si", "Si", "Si", "Si", "N", "N", "N", "N", "O", "O"], "cell": [[4.4412, -2.7465, 0.0], [4.4412, 2.7465, 0.0], [0.0, 0.0, 4.8528]], "positions": [[1.5688, -0.8306, 0.0012], [7.3137, 0.8306, 2.4276], [7.3137, -0.8306, 0.0012], [1.5688, 0.8306, 2.4276], [1.9322, -0.6825, 1.6759], [6.9502, 0.6825, 4.1023], [6.9502, -0.6825, 1.6759], [1.9322, 0.6825, 4.1023], [4.4412, 1.5741, 4.5989], [4.4412, -1.5741, 2.1725]]}, "struck_atom_of_the_primitive_cell": 0, "supercell_in_primitive_vectors": [[2, 0, 2], [-2, -1, 1], [2, -2, -2]], "struck_atom_of_the_supercell": {"number": 0, "starts_at": [-7.313, -0.829, 4.854]}, "supercell_after_the_kick_of_61.6_eV": {"symbols": ["Si", "Si", "Si", "Si", "N", "N", "N", "N", "O", "O", "Si", "Si", "Si", "Si", "N", "N", "N", "N", "O", "O", "Si", "Si", "Si", "Si", "N", "N", "N", "N", "O", "O", "Si", "Si", "Si", "Si", "N", "N", "N", "N", "O", "O", "Si", "Si", "Si", "Si", "N", "N", "N", "N", "O", "O", "Si", "Si", "Si", "Si", "N", "N", "N", "N", "O", "O", "Si", "Si", "Si", "Si", "N", "N", "N", "N", "O", "O", "Si", "Si", "Si", "Si", "N", "N", "N", "N", "O", "O", "Si", "Si", "Si", "Si", "N", "N", "N", "N", "O", "O", "Si", "Si", "Si", "Si", "N", "N", "N", "N", "O", "O", "Si", "Si", "Si", "Si", "N", "N", "N", "N", "O", "O", "Si", "Si", "Si", "Si", "N", "N", "N", "N", "O", "O", "Si", "Si", "Si", "Si", "N", "N", "N", "N", "O", "O", "Si", "Si", "Si", "Si", "N", "N", "N", "N", "O", "O", "Si", "Si", "Si", "Si", "N", "N", "N", "N", "O", "O", "Si", "Si", "Si", "Si", "N", "N", "N", "N", "O", "O", "Si", "Si", "Si", "Si", "N", "N", "N", "N", "O", "O", "Si", "Si", "Si", "Si", "N", "N", "N", "N", "O", "O", "Si", "Si", "Si", "Si", "N", "N", "N", "N", "O", "O", "Si", "Si", "Si", "Si", "N", "N", "N", "N", "O", "O"], "cell": [[8.8825, -5.4931, 9.7056], [-13.3237, 2.7465, 4.8528], [0.0, -10.9861, -9.7056]], "positions": [[-7.39, 0.65, 2.31], [-1.55, 0.84, 7.29], [-1.57, -0.82, 4.85], [-7.34, 1.01, 7.47], [-6.78, -0.39, 6.7], [-1.92, 0.69, 8.97], [-1.91, -0.67, 6.53], [-7.05, 0.8, 9.14], [-4.44, 1.56, 9.48], [-4.4, -1.6, 6.96], [-7.33, -6.31, 0.06], [-1.57, -4.66, 2.43], [-1.56, -6.32, 0.0], [-7.32, -4.65, 2.43], [-6.99, -6.18, 1.73], [-1.99, -4.8, 4.09], [-1.92, -6.17, 1.68], [-6.97, -4.77, 4.11], [-4.49, -3.81, 4.63], [-4.44, -7.02, 2.19], [-2.86, -3.57, -0.02], [2.87, -1.91, 2.43], [2.85, -3.58, -0.02], [-2.86, -1.91, 2.41], [-2.5, -3.42, 1.66], [2.49, -2.09, 4.09], [2.52, -3.43, 1.66], [-2.51, -2.04, 4.09], [0.0, -1.18, 4.58], [0.0, -4.31, 2.19], [-2.9, -3.55, 4.85], [2.87, -1.94, 7.29], [2.88, -3.6, 4.83], [-2.85, -1.91, 7.27], [-2.49, -3.42, 6.51], [2.5, -2.13, 8.96], [2.53, -3.45, 6.51], [-2.51, -2.05, 8.95], [0.0, -1.2, 9.44], [0.01, -4.35, 6.98], [-2.88, -3.57, 9.68], [2.8, -2.08, 12.21], [2.87, -3.65, 9.7], [-2.88, -1.91, 12.13], [-2.55, -3.43, 11.37], [2.37, -2.33, 13.9], [2.49, -3.57, 11.39], [-2.52, -2.07, 13.8], [-0.02, -1.16, 14.34], [-0.05, -4.35, 11.74], [1.56, -0.83, -0.01], [7.39, 0.95, 2.57], [7.38, -0.94, 0.33], [1.56, 0.82, 2.43], [1.91, -0.69, 1.67], [7.04, 0.76, 4.24], [7.04, -0.56, 1.94], [1.94, 0.66, 4.11], [4.45, 1.55, 4.6], [4.42, -1.47, 2.24], [-2.85, -9.05, -4.82], [2.88, -7.43, -2.42], [2.88, -9.09, -4.84], [-2.83, -7.38, -2.41], [-2.49, -8.9, -3.15], [2.5, -7.59, -0.75], [2.53, -8.95, -3.16], [-2.5, -7.55, -0.73], [0.0, -6.69, -0.28], [0.02, -9.8, -2.65], [-2.86, -9.07, 0.01], [2.84, -7.46, 2.42], [2.88, -9.1, 0.01], [-2.87, -7.4, 2.43], [-2.5, -8.92, 1.69], [2.45, -7.63, 4.08], [2.5, -8.99, 1.68], [-2.53, -7.56, 4.11], [-0.03, -6.63, 4.57], [0.02, -9.84, 2.24], [-2.9, -9.07, 4.86], [2.9, -7.44, 7.2], [2.88, -9.14, 4.83], [-2.89, -7.42, 7.27], [-2.52, -8.93, 6.53], [2.52, -7.62, 8.86], [2.52, -8.97, 6.49], [-2.54, -7.56, 8.95], [-0.03, -6.71, 9.33], [-0.01, -9.8, 7.02], [1.56, -6.34, -4.86], [7.35, -4.73, -2.58], [7.34, -6.37, -4.92], [1.57, -4.68, -2.44], [1.92, -6.2, -3.18], [6.86, -4.82, -0.95], [7.0, -6.26, -3.25], [1.91, -4.82, -0.76], [4.41, -3.94, -0.28], [4.44, -7.03, -2.69], [1.56, -6.34, -0.01], [7.34, -4.55, 2.42], [7.24, -6.22, -0.03], [1.58, -4.68, 2.42], [1.91, -6.2, 1.67], [6.98, -4.72, 4.1], [6.85, -6.03, 1.64], [1.96, -4.84, 4.08], [4.45, -3.93, 4.58], [4.4, -7.08, 2.17], [1.55, -6.36, 4.82], [7.32, -4.64, 7.3], [7.32, -6.26, 4.84], [1.58, -4.69, 7.23], [1.93, -6.21, 6.49], [6.97, -4.79, 8.97], [6.97, -6.14, 6.52], [1.94, -4.85, 8.89], [4.44, -3.97, 9.45], [4.46, -7.07, 6.96], [1.55, -6.4, 9.55], [7.31, -4.64, 12.14], [7.32, -6.31, 9.71], [1.45, -6.17, 13.91], [1.94, -6.29, 11.19], [6.96, -4.79, 13.82], [6.97, -6.16, 11.38], [2.23, -5.28, 15.07], [4.46, -3.9, 14.38], [4.47, -7.06, 11.8], [6.0, -3.53, 4.9], [11.76, -1.92, 7.29], [11.76, -3.58, 4.85], [6.0, -1.89, 7.32], [6.35, -3.42, 6.58], [11.36, -2.07, 8.96], [11.4, -3.44, 6.53], [6.34, -2.04, 9.0], [8.85, -1.17, 9.51], [8.88, -4.27, 7.04], [1.56, -11.83, -4.85], [7.32, -10.12, -2.37], [7.34, -11.77, -4.76], [1.59, -10.19, -2.41], [1.92, -11.7, -3.17], [6.96, -10.26, -0.7], [6.99, -11.65, -3.08], [1.96, -10.36, -0.73], [4.46, -9.4, -0.24], [4.43, -12.53, -2.65], [1.57, -11.88, 0.02], [7.29, -10.13, 2.43], [7.28, -11.79, 0.04], [1.58, -10.25, 2.44], [1.9, -11.79, 1.72], [6.97, -10.26, 4.11], [6.85, -11.64, 1.7], [2.01, -10.44, 4.1], [4.47, -9.39, 4.57], [4.36, -12.65, 2.31], [1.57, -11.93, 4.9], [7.34, -10.13, 7.27], [7.33, -11.79, 4.85], [1.55, -10.16, 7.27], [1.93, -11.68, 6.57], [6.98, -10.29, 8.95], [7.0, -11.65, 6.53], [1.91, -10.32, 8.94], [4.47, -9.44, 9.37], [4.5, -12.43, 7.08], [6.02, -9.02, 0.02], [11.76, -7.42, 2.41], [11.72, -9.06, 0.0], [5.99, -7.33, 2.42], [6.39, -8.85, 1.69], [11.39, -7.55, 4.09], [11.37, -8.93, 1.67], [6.36, -7.49, 4.1], [8.87, -6.64, 4.55], [8.86, -9.85, 2.13], [6.03, -9.02, 4.84], [11.72, -7.42, 7.24], [11.75, -9.08, 4.82], [6.03, -7.39, 7.26], [6.4, -8.9, 6.52], [11.39, -7.55, 8.93], [11.4, -8.95, 6.5], [6.37, -7.53, 8.95], [8.88, -6.68, 9.43], [8.9, -9.78, 7.01], [6.0, -14.56, 0.02], [11.75, -12.91, 2.43], [11.73, -14.56, 0.01], [5.96, -12.9, 2.46], [6.36, -14.4, 1.7], [11.4, -13.06, 4.11], [11.39, -14.42, 1.69], [6.37, -13.03, 4.13], [8.88, -12.17, 4.57], [8.88, -15.28, 2.19]]}}, "notes_on_the_results": {"doubts": ["At 61.6 eV a site would count as empty if an atom could fill one only from 0.05 bonds nearer, so the threshold for a vacancy may rest on our rule for an empty site.", "The damage at 61.6 eV lies in a narrow window, since the next stronger kick that was tried, 74.0 eV, left none."]}, "run_times": ["r²SCAN relaxation of the crystal's own cell in VASP (10 atoms): 422 s on 16 vCPUs (Intel Xeon).", "r²SCAN relaxation in VASP (200 atoms): 617 s on 32 vCPUs (Intel Xeon).", "a leg of a r²SCAN trajectory in VASP, 54 runs (200 atoms): 1,098 to 3,776 s each on 32 vCPUs (AMD EPYC, Intel Xeon).", "r²SCAN relaxation after a trajectory, in VASP, 4 runs (200 atoms): 650 to 5,548 s each on 32 vCPUs (AMD EPYC).", "single points in VASP (r²SCAN, PBEsol, RPBE), 3 runs (200 atoms): 285 to 628 s each on 32 vCPUs (AMD EPYC, Intel Xeon).", "single point in VASP (r²SCAN), 4 runs (200 atoms): 326 to 2,180 s each on 32 vCPUs (AMD EPYC, Intel Xeon).", "single points in VASP (r²SCAN, HSE06), 3 runs (200 atoms): 1,570 to 2,901 s each on 32 vCPUs (AMD EPYC).", "r²SCAN single point in VASP, with Bader's charges by critic2 (200 atoms): 233 s on 32 vCPUs (AMD EPYC)."]}